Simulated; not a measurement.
{"material": "amorphous Pb₃₆La₁₄Te₅₀ oxide", "nominal_atomic_percent": {"La": 5.45, "O": 61.09, "Pb": 14.01, "Te": 19.46}, "how_its_cells_were_made": "The learned potential PET-MAD-S 1.6 cooled 6 melts of about 100 atoms (starting temperature 3400 to 3900 K) at 76 to 85 K/ps, with its pressure corrected to DFT's, to 45% of their starting temperature, and then to 300 K in a few ps. VASP, in r²SCAN+rVV10 without spin, then relaxed each glass's atoms and volume at 0 K. Springs kept the hot anions from pairing. So fast a quench leaves more disorder than a real glass has, and the composition may really crystallise or unmix.", "cell": "Number 5 of 6. One cell's values scatter about the glass's.", "atoms_in_the_cell": {"La": 6, "O": 61, "Pb": 14, "Te": 19}, "structure": {"method": "A learned potential's quench, last relaxed in r²SCAN+rVV10 by our DFT code.", "cubic_cell_side_angstrom": 12.179, "positions_angstrom": {"La": [[4.98, 4.47, 7.96], [4.21, 10.87, 11.72], [9.92, 0.75, 7.76], [0.19, 3.65, 5.83], [0.78, 11.68, 6.22], [6.79, 2.17, 5.72]], "O": [[5.17, 9.48, 10.02], [0.23, 9.58, 7.88], [9.91, 4.19, 5.6], [2.21, 3.64, 4.29], [0.45, 3.84, 8.09], [4.72, 0.29, 6.62], [8.48, 7.1, 6.27], [8.75, 4.43, 10.57], [11.91, 11.27, 1.56], [9.13, 9.98, 0.28], [4.19, 2.03, 1.32], [6.79, 5.79, 9.1], [10.4, 2.91, 0.24], [6.91, 3.34, 3.6], [4.34, 6.5, 11.08], [12.16, 6.16, 6.43], [7.47, 0.05, 7.54], [9.07, 0.48, 12.08], [5.31, 6.82, 7.05], [0.91, 5.83, 11.73], [10.3, 10.63, 6.49], [5.74, 2.19, 8.0], [10.17, 10.67, 9.21], [10.64, 6.78, 0.73], [9.63, 6.72, 3.69], [6.56, 11.36, 0.02], [7.94, 5.3, 1.75], [0.82, 2.62, 10.87], [6.99, 1.18, 10.09], [7.19, 4.5, 6.52], [0.14, 10.47, 4.13], [2.93, 5.69, 6.74], [8.76, 2.7, 7.58], [10.04, 1.96, 9.99], [1.88, 7.31, 4.55], [11.4, 1.36, 5.84], [7.03, 10.56, 2.85], [8.66, 0.83, 5.3], [0.22, 0.31, 8.43], [8.18, 7.23, 11.0], [2.22, 0.15, 0.29], [2.79, 11.61, 4.79], [2.9, 10.79, 9.55], [5.11, 5.18, 2.05], [5.85, 0.37, 4.23], [11.83, 8.13, 10.55], [4.57, 11.3, 2.01], [7.34, 8.2, 3.97], [1.97, 1.81, 6.2], [5.51, 8.45, 0.77], [4.31, 0.97, 10.69], [5.39, 3.57, 10.64], [4.45, 6.39, 4.44], [9.77, 11.45, 3.5], [1.87, 0.99, 2.86], [4.49, 3.28, 5.87], [2.88, 8.86, 11.95], [5.25, 9.84, 7.44], [0.05, 5.46, 3.79], [3.0, 4.5, 9.24], [2.84, 10.31, 6.96]], "Pb": [[1.41, 5.98, 8.44], [7.02, 7.9, 8.0], [11.69, 0.95, 11.74], [2.86, 5.45, 3.08], [8.47, 7.92, 1.0], [10.19, 1.51, 3.98], [8.12, 10.84, 5.14], [3.21, 4.46, 11.37], [2.1, 10.93, 2.64], [5.43, 8.92, 3.08], [1.87, 2.04, 8.89], [11.59, 4.24, 10.39], [10.32, 5.02, 2.28], [0.58, 10.69, 9.91]], "Te": [[0.01, 7.05, 4.79], [8.95, 4.52, 7.19], [10.53, 9.39, 7.9], [3.74, 7.19, 5.95], [6.55, 4.02, 1.91], [3.3, 2.19, 4.9], [3.82, 9.35, 8.69], [4.26, 10.85, 5.78], [0.12, 7.48, 0.02], [8.88, 2.49, 11.38], [11.0, 10.23, 2.78], [3.93, 7.47, 0.44], [2.33, 1.78, 1.21], [5.89, 0.39, 8.48], [7.25, 5.62, 10.91], [8.21, 11.12, 11.32], [6.18, 0.01, 2.42], [7.96, 6.52, 4.55], [5.72, 1.89, 11.43]]}}, "density": {"method": "The volume that VASP's r²SCAN+rVV10 gave after the learned potential's quench.", "known_error": "It was 4% from the measured density (root mean square) in 45 oxide glasses and dense films.", "g_per_cm3": 6.56}, "thermal_conductivity": {"method": "Calculated by the harmonic theory of Allen and Feldman, in r²SCAN+rVV10 without spin, by our plane-wave PAW DFT code. That relaxed the cell's atoms again at its volume, to 0.003 eV/Å, and found its force constants by perturbation theory, at 500 eV and Γ. They were interpolated to 4×4×4 wavevectors, with the long-ranged forces of the Born charges. A mode's diffusivity sums its couplings to the others by the heat flux, and we gave that sum's delta function a Gaussian's standard deviation of 0.7 meV, which is four spacings of the lower half of the modes. The modes have Bose–Einstein statistics, and the structure is frozen at every temperature. Anharmonicity, the long free paths of sound waves, any electrons' heat and a film's interfaces are left out.", "known_error": "It usually reads low, and it failed its check on films. For about 55 bulk oxide glasses at room temperature, it gave a median 0.8 of the measured value, and 0.65 to 1.1 for eight in ten. About a quarter of those were measured as diffusivities, which we multiplied by our own heat capacities. For 19 oxide and nitride films the median was 0.8 too, but that range was 0.5 to 1.6, and it predicted the changes between one laboratory's films no better than assuming none. In–Zn and In–Ga–Zn oxides read 0.45 to 0.75, and no oxide of Hf or Zr could be checked. Other temperatures are nearly unchecked, and the cold values can be much lower still, as Si₃N₄'s was at 100 K.", "cautions": ["Some of these results are doubtful; see the notes after them."], "at_300_k_w_per_m_k": 0.371, "along_x_y_and_z_at_300_k_w_per_m_k": [0.419, 0.343, 0.352], "by_temperature_w_per_m_k": {"100 K": 0.238, "150 K": 0.292, "200 K": 0.328, "250 K": 0.353, "300 K": 0.371, "400 K": 0.394, "500 K": 0.407, "600 K": 0.414}, "notes_on_the_results": {"cautions": ["In this cell, some interpolated modes away from Γ are imaginary, and are left out."]}}, "dielectric_response": {"method": "Perturbation theory in r²SCAN+rVV10 by our DFT code, on a shifted 2×2×2 mesh, with the ions' part from the harmonic modes at Γ. One soft mode can dominate that part in a cell.", "known_error": "These weren't themselves checked against measurements. In 356 oxide cells both constants were a median 2% above those of a method in VASP, whose static constant erred by about 25% against measured oxides. That one was 1.6 to 1.8 times too high for five of nine films with much La or Zr, and only 0.4 to 0.6 of the four highest measured constants, those of Nb₂O₅, SrTa₂O₆, LaLuO₃ and a bismuth borate.", "electronic_dielectric_constant": 4.44, "static_dielectric_constant": 21.2, "mean_born_charges_e": {"La": 4.26, "O": -2.18, "Pb": 3.02, "Te": 3.43}}, "run_times": ["r²SCAN+rVV10 relaxation, perturbation theory with a field and Allen–Feldman sums in our DFT code (100 atoms): 887 s on 16 vCPUs (AMD EPYC)."]}